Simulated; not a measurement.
{"what": "The passage of one He atom from the gas through graphene with a Stone–Wales defect.", "series": ["Gases through graphene with a Stone–Wales defect (the gas changes)", "He through openings in graphene (the opening changes)", "He through sheets with a Stone–Wales defect (the sheet changes)"], "method": "Plane-wave PAW DFT in VASP 6.6.1, with Gaussian smearing of 0.05 eV, and a correction of the energy for the cell's dipole. Structures, and every value that names no other method, are from r²SCAN+rVV10 on a shifted 2×2 k-mesh, at its own lattice constant. Structures, paths and vibrations are on quicker settings (450 eV, coarser grids and softer datasets), and the values under energies are single points at 500 eV. At each minimum and top the next lower total moment was tried too. So was the next higher, if the free guest and the empty sheet have that much, if moments were opposed, or if the gap for turning a spin was under 1.2 eV. Where a low-lying state had two or more unpaired electrons on separate atoms, one start with those opposed was tried as well. The values of HSE06+D3(BJ), rev-vdW-DF2, RPBE+D3(0) are single points at those structures, from r²SCAN+rVV10's lowest spin state and any of another total within 0.4 eV, and not their own minima or saddles. HSE06's coarse exchange grid moves a helium atom's energy with its place, so each of its values counts from the lone atom at that same place. D3 is added by the library dftd3, with no three-body term. Each value under energies includes the change that r²SCAN+rVV10 gave on a shifted 4×4 k-mesh. The periodic cell is neutral, with one guest, and the sheet free-standing, with no substrate or field. Spin is collinear, with no spin–orbit coupling. Energies are static, with no zero-point or thermal terms, except where they say so.", "search": "The learned potential PET-MAD-S 1.6 proposed the structures. It relaxed the gas from 36 random places and turns within the sheet, each at a fixed height and within 2.1 Å of the defect's middle, and from ten above it. From 1 of the lowest of those in which the gas and the sheet stayed whole, it pulled the gas out to both sides, which gave 1 whole way through. r²SCAN+rVV10 followed the lowest from end to end, by our own optimiser: each image was relaxed across the path, with a spring to its proposed place, and the saddles of any highest humps were then converged with no spring. A saddle's order was tested only in the gas's own vibrations. Minima were relaxed in r²SCAN+rVV10 with every atom free and the cell fixed. No way was tried on which the gas comes out in pieces or changes atoms with the sheet, and reactions weren't searched for, so a lower route or minimum may exist.", "lab_check": "This kind missed four of its five marks against measurements, in r²SCAN+rVV10, one of them only for want of two rates. The barriers out of bilayer silica's cage for Ar, Kr and Xe are 1% under, 11% over and 22% over those that we infer from release temperatures on Ru (Zhong et al., Adv. Funct. Mater. 29, 1806583), so their rise from Ar to Xe is 57% too steep. Ten wells on graphene are 19% deeper in all than values scaled from graphite's, and neon's twice as deep. Three wells' heights are within 4%. Of twelve measured limits on rates through perfect sheets, ten are met, and for two we have no rate. We found no measured barrier for a known vacancy, boundary or hole, so those are unchecked.", "known_errors": "The search can miss a lower path or minimum. Eight random cases were searched again, harder and from another seed: seven gave the same within 2 meV, and one a top 16% higher. In cells 1.8 times as large, three cases on graphene and h-BN had tops and wells within 7%. The other functionals are at the main one's lattice constant, so part of their spread is strain. In graphene and h-BN, RPBE gains about 0.8 eV for each Å by which the sheet's bonds lengthen in all, which can be most of a low barrier, and rev-vdW-DF2 a third of that. On the chalcogenides that turns the relaxations' noise into up to 0.01 eV, or all of helium's well. ", "definitions": "Energies count from the free, relaxed gas and the empty sheet, unless they say otherwise. The path runs from above the sheet to below it. A height is that of the gas's centre of mass over the sheet's middle plane, as that lies about the opening. A well is a minimum in which the gas is whole, and none of its atoms lies within 1.2 times their covalent radii's sum of one of the sheet's. A minimum that fails that test counts as bonded, but for a noble gas's. The energy that is simply called the well's is that of the lowest before the path's first hump, or where the faces are alike, of any deeper one after its last, whose mirror image would come first. One within the opening is any between the first and last humps, and can lie outside the sheet. The contacts are the shortest, and the tightest for the atoms' covalent radii, and needn't be whole shells. An element's widening is the mean move, away from the gas and within the sheet's plane, of its atom that is nearest to the gas and any up to 0.3 Å further.", "empty_sheet": {"cell": "C72", "lattice_constant_A": 2.456, "faces_are_alike": true, "widest_straight_channel_radius_to_the_nuclei_A": 1.5, "buckling_A": 1.26, "cell_moment_muB": 0, "about": "It was relaxed from the lowest form that an earlier search, in our DFT code, had found from starts near the plain cut. One whose atoms have hopped to other sites could be lower.", "largest_move_as_the_opening_relaxed_A": 0.67}, "free_gas": {"moment_muB": 0}, "energies": {"top_over_the_free_gas_eV": {"r²SCAN+rVV10": 5.45, "HSE06+D3(BJ)": 5.47, "rev-vdW-DF2": 5.34, "RPBE+D3(0)": 5.5}, "well_over_the_free_gas_eV": {"r²SCAN+rVV10": -0.017, "HSE06+D3(BJ)": -0.021, "rev-vdW-DF2": -0.023, "RPBE+D3(0)": -0.028}, "top_over_the_well_eV": {"r²SCAN+rVV10": 5.47, "HSE06+D3(BJ)": 5.49, "rev-vdW-DF2": 5.36, "RPBE+D3(0)": 5.53}}, "agreement": {"top_over_the_free_gas": "The 4 functionals span 0.16 eV (3% of r²SCAN+rVV10's value), and agree on the sign.", "well_over_the_free_gas": "The 4 functionals span 0.011 eV (65% of r²SCAN+rVV10's value), and agree on the sign."}, "the_gas's_vibrations_per_cm": {"about": "Harmonic, with the sheet held still, and negative where imaginary. Those under about 100 are within the noise.", "at_the_top": [1347, 1604], "along_the_path": -777}, "what_zero_point_energy_would_add_to_the_top_eV": 0.183, "rates": {"about": "Passages a second through one opening, from the gas at 1 bar, by harmonic transition-state theory with no tunnelling: the prefactor times exp(−top/kT). The prefactor has the ideal gas's free energy, and its vibrations and zero-point energy, free and at the top, with the sheet held still and soft or imaginary modes taken as at least 50 cm⁻¹. It counts one saddle, however many alike there are, and assumes that the opening is empty, so it's rough, by a factor of ten or more. A method whose rate would exceed that at which the gas arrives at the channel is left out.", "at_25_C": {"the_gas's_entropy_J_per_mol_K": 126, "log10_of_arrivals_per_s": 8.7, "log10_of_the_prefactor_per_s": 4.2, "log10_of_the_rate_per_s": {"r²SCAN+rVV10": -87.9, "HSE06+D3(BJ)": -88.3, "rev-vdW-DF2": -86.1, "RPBE+D3(0)": -88.8}, "spread_in_decades": 2.7}, "at_400_C": {"the_gas's_entropy_J_per_mol_K": 143, "log10_of_arrivals_per_s": 8.6, "log10_of_the_prefactor_per_s": 5.4, "log10_of_the_rate_per_s": {"r²SCAN+rVV10": -35.4, "HSE06+D3(BJ)": -35.5, "rev-vdW-DF2": -34.6, "RPBE+D3(0)": -35.7}, "spread_in_decades": 1.2}}, "well_before_the_top": {"height_A": 2.86, "from_the_axis_A": 1.72, "closest_contacts_A": ["He to C 3.31", "He to C 3.32", "He to C 3.36", "He to C 3.37", "He to C 3.43", "He to C 3.53"], "bader_charge_e": 0.0, "largest_move_of_a_sheet_atom_A": 0.01, "cell_moment_muB": 0}, "top_of_the_path": {"height_A": 0.0, "from_the_axis_A": 1.63, "closest_contacts_A": ["He to C 1.63", "He to C 1.63", "He to C 1.72", "He to C 1.72", "He to C 1.77", "He to C 1.79"], "bader_charge_e": -0.07, "widening_A": {"C": 0.05}, "largest_move_of_a_sheet_atom_A": 0.19, "cell_moment_muB": 0, "energy_of_deforming_the_sheet_alone_eV": 0.67}, "path": {"about": "In r²SCAN+rVV10 on the quicker settings and the coarser mesh, with the smearing's entropy. Here energies count from the first image, in which the gas is already near the sheet, at about -0.01 eV from the free gas. The images include the saddles that were climbed. The others are only roughly relaxed, on springs, and can lie a few per cent over those. Of two humps that mirror each other only one was climbed.", "images_height_A": [3.63, 3.11, 2.59, 2.24, 1.82, 1.3, 0.79, 0.3, 0.0, -0.61, -1.12, -1.63, -2.11, -2.59, -3.11, -3.63], "images_eV": [0.0, 0.0, 0.0, 0.03, 0.23, 0.97, 2.59, 4.78, 5.44, 3.35, 1.41, 0.41, 0.07, 0.0, -0.01, 0.0], "saddles": [{"height_A": 0.0, "eV": 5.44}]}, "structures": {"about": "Cartesian positions in Å, from r²SCAN+rVV10, of the guest and then of 24 of the sheet's atoms about its way.", "cell": [[14.737, 0.0, 0.0], [-7.368, 12.762, 0.0], [0.0, 0.0, 14.0]], "empty": ["C -0.31 -0.54 -0.23", "C 0.31 0.54 0.23", "C -1.69 2.41 0.22", "C -0.36 1.84 0.39", "C 1.77 -3.87 -0.26", "C 0.36 -1.84 -0.39", "C 1.69 -2.41 -0.22", "C 1.77 0.61 0.39", "C 2.93 -0.25 0.22", "C 0.72 2.67 0.63", "C 1.95 1.96 0.63", "C 0.66 4.05 0.57", "C 2.92 -1.69 0.00", "C 4.18 -2.41 0.00", "C 4.24 0.40 0.26", "C 3.17 2.60 0.57", "C 4.34 1.82 0.39", "C -2.93 0.25 -0.22", "C -1.77 -0.61 -0.39", "C -2.92 1.69 0.00", "C -0.66 -4.05 -0.57", "C 0.60 -4.67 -0.39", "C -1.95 -1.96 -0.63", "C -0.72 -2.67 -0.63"], "well_before_the_top": ["He 0.86 -1.49 2.86", "C -0.31 -0.54 -0.22", "C 0.31 0.54 0.23", "C -1.69 2.41 0.22", "C -0.36 1.84 0.40", "C 1.77 -3.87 -0.26", "C 0.36 -1.84 -0.39", "C 1.69 -2.41 -0.21", "C 1.77 0.61 0.40", "C 2.93 -0.25 0.22", "C 0.72 2.67 0.63", "C 1.95 1.96 0.63", "C 0.66 4.05 0.57", "C 2.92 -1.69 0.00", "C 4.18 -2.41 0.00", "C 4.24 0.40 0.26", "C 3.17 2.60 0.57", "C 4.34 1.82 0.39", "C -2.93 0.25 -0.21", "C -1.77 -0.61 -0.39", "C -2.92 1.69 0.00", "C -0.66 -4.05 -0.58", "C 0.60 -4.67 -0.39", "C -1.95 -1.96 -0.63", "C -0.72 -2.67 -0.63"], "top_of_the_path": ["He 1.41 -0.81 0.00", "C -0.34 -0.53 -0.27", "C 0.29 0.56 0.27", "C -1.69 2.42 0.24", "C -0.37 1.85 0.46", "C 1.78 -3.91 -0.41", "C 0.32 -1.90 -0.54", "C 1.69 -2.48 -0.34", "C 1.80 0.67 0.54", "C 2.99 -0.22 0.34", "C 0.70 2.69 0.76", "C 1.95 2.00 0.81", "C 0.65 4.06 0.66", "C 2.94 -1.70 0.00", "C 4.19 -2.42 0.00", "C 4.28 0.42 0.41", "C 3.19 2.62 0.75", "C 4.36 1.84 0.55", "C -2.94 0.25 -0.24", "C -1.79 -0.60 -0.46", "C -2.92 1.69 0.00", "C -0.68 -4.07 -0.75", "C 0.59 -4.69 -0.55", "C -1.98 -1.96 -0.76", "C -0.76 -2.69 -0.81"]}, "run_times": ["r²SCAN+rVV10 relaxations of the perfect sheet's unit in VASP, at eight lattice constants (2 atoms): 292 s on 8 vCPUs (AMD EPYC).", "r²SCAN+rVV10 relaxation in VASP, with any trials of other spin states, 5 runs (72 to 73 atoms): 523 to 1,137 s each on 16 vCPUs (AMD EPYC, Intel Xeon).", "a search for resting places and paths, by the learned potential PET-MAD-S 1.6 (73 atoms): 228 s on 8 vCPUs (Intel Xeon).", "r²SCAN+rVV10 relaxation of one image across its path, in VASP, 16 runs (73 atoms): 207 to 535 s each on 16 vCPUs (AMD EPYC, Intel Xeon).", "r²SCAN+rVV10 search for a saddle in VASP, with the guest's vibrations and any trials of other spin states there (73 atoms): 1,587 s on 16 vCPUs (AMD EPYC).", "single points in VASP, with any trials of other spin states, by r²SCAN+rVV10, rev-vdW-DF2, RPBE+D3(0), 3 runs (72 to 73 atoms): 1,383 to 4,810 s each on 16 vCPUs (AMD EPYC).", "single points in VASP, with any trials of other spin states, by r²SCAN+rVV10, HSE06+D3(BJ), 3 runs (72 to 73 atoms): 1,512 to 1,813 s each on 32 vCPUs (AMD EPYC, Intel Xeon).", "single points in VASP, with any trials of other spin states, by r²SCAN+rVV10, HSE06+D3(BJ), 3 runs (1 atoms): 85 to 106 s each on 8 vCPUs (AMD EPYC).", "single points in VASP, with any trials of other spin states, by r²SCAN+rVV10 (72 atoms): 1,061 s on 16 vCPUs (AMD EPYC).", "single points in VASP, with any trials of other spin states, by r²SCAN+rVV10, rev-vdW-DF2, RPBE+D3(0) (1 atoms): 152 s on 8 vCPUs (AMD EPYC).", "single points in VASP, with any trials of other spin states, by r²SCAN+rVV10 (1 atoms): 49 s on 8 vCPUs (AMD EPYC)."]}